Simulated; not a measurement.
{"formula": "RbNaGeF6", "space_group": "P312", "property": "orbital make-up of the electronic states", "method": {"name": "r²SCAN, with Löwdin's projections of the states", "program": "our DFT code", "known_error": "In our tests on 61 crystals, our DFT code and VASP agreed within 0.05 eV on a centre and 1 point on a share nine times in ten, but another choice of orbitals often changes a share by 10 to 60% of itself, and typically moves a centre by 0.1 eV, or by 0.3 for an early metal's d and 0.7 for a metal's p."}, "notes": ["Our DFT code projects the states on free atoms' orbitals, made orthogonal by Löwdin's method, and our own script averages over energy, so counts and shares are approximate.", "A shell's centre is the mean energy of the middle 80% of its filled states, over all its element's atoms, and its marks are the means around their 10% and 90% points. Its count includes its share of the bonds, so a formally empty shell has one too.", "What a shell has below the lowest energy that is counted, as in the 2s bands of N, O and F, is left out, so its count can be short.", "Energies are from the valence-band top, and states are counted down to −12 eV, or −17 for Rb 4p and Ge 4s. A shell may have gaps between its marks, so its centre is a mean and needn't be a level. Weight in a distant band can pull a mark far out, and the centre too.", "The shares of the highest filled and the lowest empty state are means over any states that are degenerate with them. Those within 0.3 eV can differ, since a flatter band nearby can outweigh that state.", "These states are calculated without spin–orbit coupling, which would split Rb 4p.", "The remaining notes are on the crystal's structure and ground state.", "The gap of a halide in r²SCAN is typically 25 to 35% too narrow, by our tests."], "caution": "Some of these results are doubtful; see the notes after them.", "structure": {"cell": {"a": 5.589, "c": 5.758}, "sites": [["Rb", "1a", 0, 0, 0], ["Na", "1d", "1/3", "2/3", 0.5], ["Ge", "1f", "2/3", "1/3", 0.5], ["F", "6l", 0.4077, 0.0628, 0.6798]], "relaxed_in": "r²SCAN", "starting_structure": "a calculated one from the Alexandria database"}, "values": {"filled_shells": {"Rb 4p": {"electrons_per_atom": 6.0, "centre_eV": -6.08, "lower_mark_eV": -6.4, "upper_mark_eV": -5.5}, "Ge 4s": {"electrons_per_atom": 0.5, "centre_eV": -5.97, "lower_mark_eV": -6.4, "upper_mark_eV": -5.6}, "Ge 4p": {"electrons_per_atom": 0.7, "centre_eV": -3.22, "lower_mark_eV": -3.3, "upper_mark_eV": -2.8}, "F 2p": {"electrons_per_atom": 5.7, "centre_eV": -1.2, "lower_mark_eV": -3.5, "upper_mark_eV": -0.1}}, "shares_within_0.3_eV_of_the_valence_band_top_percent": {"F 2p": 99, "the rest": 1}, "shares_within_0.3_eV_of_the_conduction_band_bottom_percent": {"Ge 4s": 16, "F 2p": 11, "the rest": 73}, "shares_of_the_highest_filled_state_percent": {"F 2p": 99, "the rest": 1}, "shares_of_the_lowest_empty_state_percent": {"Ge 4s": 14, "F 2p": 9, "the rest": 77}}, "ground_state": {"method": "r²SCAN", "program": "our DFT code", "energy_above_hull_meV_per_atom": 22, "magnetic_order": "none"}, "notes_on_the_results": {"notes": ["The highest energy at which Rb 4p holds most of the states is −6.03 eV, and the next band begins 0.05 eV above that.", "The rest of the states lies in shells that aren't named, such as most elements' outer s, or in no orbital, as between the atoms. At the conduction-band bottom it is so large that the named shells are a poor description. Most metals' empty p shells aren't projected on, so their neighbours' counts and shares take in part of that weight."]}, "run_times": {"this_property": ["Our DFT code, r²SCAN single point with density of states (9 atoms, 5×5×5 k-mesh, 1,440-point k-mesh for the density of states): 10 s on 16 vCPUs (Intel Xeon)."]}}